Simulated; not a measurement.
{"formula": "InGa7N8", "space_group": "Cm", "property": "Seebeck coefficient against doping and temperature", "of": {"carriers": "electrons"}, "method": {"name": "Boltzmann equation at a constant relaxation time, on r²SCAN's bands with spin–orbit coupling", "program": "The DFT code and BoltzTraP2 26.3.1"}, "notes": ["BoltzTraP2 interpolated the bands from 212 k-points that symmetry leaves distinct, and misses further points near the edges by about 1 meV.", "Each mass is that of one parabolic band with as many electrons and the same conductivity or Seebeck coefficient.", "The values without an axis are for grains of all orientations side by side. In so low a symmetry the axes are the conductivity's principal ones, which are found anew at each doping and temperature.", "While one sign of carrier conducts, the coefficient depends on how the relaxation time changes with energy, and not on its length. The second set of values has scattering in proportion to the density of states, which in doped crystals missed measurements by more, nearly always falling short, and sometimes had the wrong sign.", "The highest power factor is sought among the dopings of 10¹⁷ to 10²¹ per cm³ that give the coefficient the carriers' own sign, and leave the Fermi level within 0.5 eV of the gap.", "Doping only moves the Fermi level in the static crystal's bands, which is crude at 10²¹ per cm³. Phonon drag and polarons are left out, and whether the crystal can be so doped or so heated isn't calculated.", "The remaining notes are on the crystal's structure and ground state.", "The gap in r²SCAN is typically 20 to 30% too narrow, by our tests."], "caution": "Some of these results are doubtful; see the notes after them.", "structure": {"cell": {"a": 10.509, "b": 6.455, "c": 7.669, "beta": 133.15}, "sites": [["In", "2a", 0, 0, 0], ["Ga", "2a", 0.0865, 0, 0.6668], ["Ga", "2a", 0.501, 0, 0.0054], ["Ga", "2a", 0.578, 0, 0.6665], ["Ga", "4b", 0.2498, 0.2524, 0.5026], ["Ga", "4b", 0.3363, 0.2496, 0.1729], ["N", "2a", 0.2018, 0, 0.0009], ["N", "2a", 0.2747, 0, 0.6686], ["N", "2a", 0.69, 0, 0.0039], ["N", "2a", 0.7544, 0, 0.6489], ["N", "4b", 0.0246, 0.2636, 0.1807], ["N", "4b", 0.4376, 0.2522, 0.5038]], "relaxed_in": "r²SCAN", "starting_structure": "an ordered model of a disordered alloy, made by putting other elements into a structure from the Materials Project or the Crystallography Open Database and relaxing it with the learned potential PET-OMat"}, "values": {"net_doping_per_cm3": [1e+18, 1e+19, 1e+20, 1e+21], "seebeck_coefficient_microvolt_per_K": {"300 K": [-265, -101, -27, null], "600 K": [-355, -171, -53, null], "900 K": [-411, -221, -79, null]}, "seebeck_coefficient_with_scattering_by_density_of_states_microvolt_per_K": {"300 K": [-215, -66, -10, null], "600 K": [-301, -123, -22, null], "900 K": [-353, -166, -36, null]}, "seebeck_coefficient_by_axis_microvolt_per_K": {"best conducting": {"300 K": [-265, -101, -27, null], "600 K": [-355, -172, -53, null], "900 K": [-411, -221, -79, null]}, "second": {"300 K": [-265, -101, -27, null], "600 K": [-355, -171, -53, null], "900 K": [-411, -221, -79, null]}, "third": {"300 K": [-265, -101, -27, null], "600 K": [-355, -171, -53, null], "900 K": [-411, -221, -79, null]}}, "conductivity_over_relaxation_time_1e18_per_ohm_m_s": {"300 K": [0.16, 1.5, 12, null], "600 K": [0.15, 1.5, 12, null], "900 K": [0.14, 1.4, 11, null]}, "conductivity_over_relaxation_time_by_axis_1e18_per_ohm_m_s": {"best conducting": {"300 K": [0.17, 1.6, 13, null], "600 K": [0.16, 1.6, 12, null], "900 K": [0.15, 1.5, 12, null]}, "second": {"300 K": [0.16, 1.5, 12, null], "600 K": [0.15, 1.4, 11, null], "900 K": [0.14, 1.4, 11, null]}, "third": {"300 K": [0.16, 1.5, 12, null], "600 K": [0.15, 1.4, 11, null], "900 K": [0.14, 1.3, 11, null]}}, "fermi_level_above_the_conduction_band_bottom_eV": {"300 K": [-0.01, 0.09, 0.4, null], "600 K": [-0.08, 0.07, 0.39, null], "900 K": [-0.18, 0.03, 0.37, null]}, "conductivity_mass_in_electron_masses": {"300 K": [0.17, 0.18, 0.24, null], "600 K": [0.18, 0.19, 0.24, null], "900 K": [0.2, 0.2, 0.25, null]}, "seebeck_mass_in_electron_masses": {"300 K": [0.17, 0.17, 0.19, null], "600 K": [0.17, 0.17, 0.19, null], "900 K": [0.18, 0.18, 0.2, null]}, "highest_power_factor_over_relaxation_time_1e10_W_per_m_K2_s": {"300 K": 1.6, "600 K": 4.5, "900 K": 8.1}, "doping_at_that_power_factor_per_cm3": {"300 K": 6e+18, "600 K": 2e+19, "900 K": 3e+19}, "seebeck_coefficient_at_that_power_factor_microvolt_per_K": {"300 K": -131, "600 K": -135, "900 K": -134}, "gap_of_these_bands_eV": 1.87}, "ground_state": {"method": "r²SCAN", "program": "dft", "energy_above_hull_meV_per_atom": 30, "magnetic_order": "none"}, "notes_on_the_results": {"notes": ["The bands have a gap of 1.87 eV, against a gap of 1.87 eV without spin–orbit coupling.", "Within 0.3 eV of their bottom, the conduction bands have minima at Γ (one valley).", "A null Seebeck coefficient at one doping is where the Fermi level would lie over 0.5 eV beyond the gap, which wasn't calculated."], "on_the_method": {"known_error": "In our only tests with gaps over 1 eV in r²SCAN, on three oxides and TiCoSb, whose gaps reach 2.2 eV, it fell short of all 14 measured coefficients, typically by a third."}}, "run_times": {"this_property": ["r²SCAN+SOC single point with band energies, 4 runs (16 atoms, 45 k-points): from 15 s (bands at 26 k-points) to 45 s (bands at 97 k-points) on 16 vCPUs (AMD EPYC), summing to 2.0 min.", "BoltzTraP2, band interpolation and Boltzmann transport (16 atoms, 14 bands, 212 irreducible k-points): 24 s on 4 vCPUs (AMD EPYC).", "BoltzTraP2, band interpolation and search for valleys (16 atoms, 14 bands, 212 irreducible k-points): 18 s on 4 vCPUs (AMD EPYC).", "Together these used 35 vCPU-minutes."]}}